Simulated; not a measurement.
{"formula": "C20H12CuN2O4", "space_group": "C2/c", "property": "electric field gradients and quadrupole couplings", "method": {"name": "r²SCAN+rVV10", "program": "dft", "known_error": "In our tests on 74 crystals, none a known magnet or with a U, 83 quadrupole couplings lay typically 10% from the measured ones, but small ones can be far off, and in four salts with nearly degenerate d orbitals Fe's Mössbauer splittings were mostly 1.6 to 3 times too large."}, "notes": ["The gradients are for atoms at rest. Vzz is the tensor's principal value of largest size. A coupling is the size of eQVzz/h, for the isotope's tabulated quadrupole moment Q (Stone, IAEA, INDC(NDS)-0833, 2021). A site's number counts its element's sites in the structure's order.", "The gradients are those of the magnetic state, whose order, uneven filling of the orbitals or slight distortion can give a site a gradient or an asymmetry that the structure's symmetry forbids. Where it makes a site's atoms differ, the largest is given. An NQR line leaves out the hyperfine field of that order, which would split it.", "Our tests had no ²H, and no ¹⁴N in a molecule. Where water or a CH₃, NH₃ or NH₄ group turns, a measured coupling is an average, and can be far smaller.", "The remaining notes are on the crystal's structure and ground state.", "r²SCAN binds monovalent Cu in oxides too weakly against divalent Cu and the metal, by about 0.1 eV for each Cu atom in our test against measurement. So it makes Cu₂O unstable against CuO and Cu, though the real one is stable.", "Without a U, the gap in r²SCAN+rVV10 of a compound with moments on an open d shell can be several times too narrow.", "r²SCAN+rVV10 can choose the wrong magnetic order, or give one to a crystal that really has none."], "caution": "Some of these results are doubtful; see the notes after them.", "values": {"sites": {"N": {"Vzz_1e21_V_per_m2": -5.56, "asymmetry": 0.02, "isotope": "14N", "quadrupole_coupling_size_MHz": 2.75, "highest_NQR_line_MHz": 2.08}, "H1": {"Vzz_1e21_V_per_m2": 2.81, "asymmetry": 0.06, "isotope": "2H", "quadrupole_coupling_size_MHz": 0.194, "highest_NQR_line_MHz": 0.148}, "H2": {"Vzz_1e21_V_per_m2": 2.76, "asymmetry": 0.05, "isotope": "2H", "quadrupole_coupling_size_MHz": 0.191, "highest_NQR_line_MHz": 0.145}, "H3": {"Vzz_1e21_V_per_m2": 2.92, "asymmetry": 0.06, "isotope": "2H", "quadrupole_coupling_size_MHz": 0.202, "highest_NQR_line_MHz": 0.154}, "H4": {"Vzz_1e21_V_per_m2": 2.78, "asymmetry": 0.05, "isotope": "2H", "quadrupole_coupling_size_MHz": 0.192, "highest_NQR_line_MHz": 0.146}, "H5": {"Vzz_1e21_V_per_m2": 2.88, "asymmetry": 0.04, "isotope": "2H", "quadrupole_coupling_size_MHz": 0.199, "highest_NQR_line_MHz": 0.152}, "H6": {"Vzz_1e21_V_per_m2": 2.89, "asymmetry": 0.04, "isotope": "2H", "quadrupole_coupling_size_MHz": 0.2, "highest_NQR_line_MHz": 0.152}, "Cu": {"Vzz_1e21_V_per_m2": -4.75, "asymmetry": 0.23, "Vzz_axis": "at 89° to its shortest bond (to O)", "isotope": "63Cu", "quadrupole_coupling_size_MHz": 25.3, "highest_NQR_line_MHz": 12.8}, "C1": {"Vzz_1e21_V_per_m2": -2.27, "asymmetry": 0.85}, "C2": {"Vzz_1e21_V_per_m2": 2.95, "asymmetry": 0.39}, "C3": {"Vzz_1e21_V_per_m2": 2.84, "asymmetry": 0.14}, "C4": {"Vzz_1e21_V_per_m2": 3.66, "asymmetry": 0.78}, "C5": {"Vzz_1e21_V_per_m2": 3.96, "asymmetry": 0.15}, "C6": {"Vzz_1e21_V_per_m2": 3.48, "asymmetry": 0.42}, "C7": {"Vzz_1e21_V_per_m2": 3.03, "asymmetry": 0.15}, "C8": {"Vzz_1e21_V_per_m2": 3.35, "asymmetry": 0.08}, "C9": {"Vzz_1e21_V_per_m2": 2.74, "asymmetry": 0.38}, "C10": {"Vzz_1e21_V_per_m2": 3.21, "asymmetry": 0.09}, "O1": {"Vzz_1e21_V_per_m2": 9.82, "asymmetry": 0.57, "isotope": "17O", "quadrupole_coupling_size_MHz": 6.08, "highest_NQR_line_MHz": 1.73}, "O2": {"Vzz_1e21_V_per_m2": -13.5, "asymmetry": 0.25, "isotope": "17O", "quadrupole_coupling_size_MHz": 8.39, "highest_NQR_line_MHz": 2.49}}}, "structure": {"cell": {"a": 15.096, "b": 9.974, "c": 10.18, "beta": 90.99}, "sites": [["N", "8f", 0.0538, 0.2002, 0.3535], ["H", "8f", 0.0526, 0.3398, 0.8429], ["H", "8f", 0.1229, 0.0975, 0.4982], ["H", "8f", 0.1106, 0.1535, 0.0814], ["H", "8f", 0.1485, 0.5267, 0.5068], ["H", "8f", 0.1875, 0.3014, 0.5991], ["H", "8f", 0.2117, 0.2814, 0.2336], ["Cu", "4e", 0, 0.0486, 0.25], ["C", "8f", 0.03, 0.3215, 0.3047], ["C", "8f", 0.0297, 0.4339, 0.8011], ["C", "8f", 0.0612, 0.4435, 0.3572], ["C", "8f", 0.108, 0.1953, 0.4573], ["C", "8f", 0.1214, 0.4355, 0.4641], ["C", "8f", 0.1337, 0.1018, 0.8245], ["C", "8f", 0.1436, 0.3117, 0.5144], ["C", "8f", 0.1713, 0.1975, 0.0467], ["C", "8f", 0.1932, 0.1803, 0.9151], ["C", "8f", 0.2278, 0.2668, 0.1312], ["O", "8f", 0.0544, 0.9171, 0.3652], ["O", "8f", 0.1621, 0.0571, 0.7197]], "relaxed_in": "r²SCAN+rVV10", "starting_structure": "a measured one from the Crystallography Open Database"}, "ground_state": {"method": "r²SCAN+rVV10", "program": "dft", "energy_above_hull_meV_per_atom": 211, "magnetic_order": "ferromagnetic", "kind_of_order_is_decided_in_this_method": false}, "notes_on_the_results": {"notes": ["By Löwdin's projections, Cu's d orbitals hold 9.32 electrons, and dxy + dx²−y² − (dxz + dyz)/2 − dz² is −0.54, with z along the axis of Vzz. These counts move charge from anions to cations, so they compare only between sites with like neighbours, and to about 0.03 electron. A positive imbalance makes Vzz more positive, but uneven p orbitals, which aren't counted, often outweigh it.", "Where the asymmetry is near 1, Vzz's sign and axis say little.", "The remaining notes are on the crystal's structure and ground state.", "Its volume ends 6% smaller than in the measured structure from which it began. The calculation leaves out thermal and zero-point expansion.", "The magnetic order is undecided, since the lowest states are too close to rank with confidence."]}, "run_times": {"this_property": ["r²SCAN+rVV10 single point with electric field gradients (78 atoms, 48 k-points, spin-polarised): 2.7 min on 16 vCPUs (Intel Xeon).", "r²SCAN+rVV10 single point (78 atoms, 48 k-points, spin-polarised): 71 s on 16 vCPUs (AMD EPYC).", "Together these used 62 vCPU-minutes."]}}